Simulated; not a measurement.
{"formula": "PuTiF6", "space_group": "P-1", "property": "relaxed structure and formation energy", "method": {"name": "r²SCAN+U (U = 1 eV on Pu and 1.4 eV on Ti)", "program": "dft", "known_error": "On 18 oxides and halides of Np and Pu in our tests, each left out of the fit of its elements' energies, it missed measured formation enthalpies by 0.04 eV per atom on average, but, partly against estimated enthalpies, it put some halides 0.05 to 0.27 too low."}, "notes": ["A learned potential took the relaxation's first steps, and DFT finished it. No distortion of lower symmetry was looked for, except any that an order of spins or orbitals brings, so the crystal may be unstable against one.", "The values with spin–orbit coupling rest on a further run, with no atom moved and the spins started along c. All the others leave it out.", "The hull is built from a list of measured and predicted phases of these elements, in the same method. Most of those were relaxed by a learned potential and then loosely by DFT, which in a few left the potential's cell as it was.", "The energies of the metals with a U, and of O₂, F₂ and Cl₂, each have a shift that is fitted to measured formation enthalpies.", "In our tests on fluorides of Cr and Co, the method favoured the metal's higher valence by about 0.2 eV per metal atom, which bears on the energy above the hull.", "The density takes Pu's mass number as 244.", "A label such as F1 counts that element's sites, in the structure's order.", "The formation energy is relative to Pu's fitted energy, Ti's fitted energy and F₂'s fitted energy.", "Our list of phases has no other structure of this formula, so none was compared.", "The moments on plutonium are the spins alone, without the orbital moment, which opposes the spin and is usually as large or larger. The real moments on plutonium, and their order, may be quite different, or they may vanish. With five 5f electrons plutonium's real moment is about 1 μB at most, and with six it is zero, so a larger spin here doesn't mean a larger real moment.", "Plutonium has no stable isotope, so this crystal is radioactive.", "The formation energy isn't corrected for spin–orbit coupling.", "In our tests on five chlorides and bromides, the gap in r²SCAN with a U was up to 1.5 eV too narrow. We have tested no fluoride, whose gap may be several eV too narrow.", "r²SCAN+U can choose the wrong magnetic order, or give one to a crystal that really has none."], "caution": "Some of these results are doubtful; see the notes after them.", "structure": {"cell": {"a": 5.299, "b": 5.364, "c": 6.03, "alpha": 91, "beta": 116, "gamma": 119.04}, "sites": [["Pu", "1a", 0, 0, 0], ["Ti", "1g", 0, 0.5, 0.5], ["F", "2i", 0.1259, 0.2756, 0.7226], ["F", "2i", 0.1453, 0.4073, 0.2725], ["F", "2i", 0.4588, 0.8639, 0.738]], "relaxed_in": "r²SCAN+U (U = 1 eV on Pu and 1.4 eV on Ti)", "before_relaxation": {"source": "a calculated one from the Alexandria database", "space_group": "Fm-3m", "cell": {"a": 8.552}, "sites": [["Pu", "4a", 0, 0, 0], ["Ti", "4b", 0.5, 0.5, 0.5], ["F", "24e", 0.2702, 0, 0]]}}, "values": {"formation_energy_eV_per_atom": -3.862, "energy_above_hull_meV_per_atom": 94, "band_gap_eV": 1.68, "gap_is_direct": true, "least_direct_gap_eV": 1.68, "density_g_per_cm3": 5.23, "volume_Å3_per_atom": 16.1, "magnetic_order": "ferromagnetic", "kind_of_order_is_decided_in_this_method": false, "net_moment_μB_per_formula_unit": 6.0, "band_gap_with_spin_orbit_eV": 1.71, "dimensions_of_bonding": 3, "is_polar": false, "nearest_neighbours_Å": {"Ti–F": 1.94, "Pu–F": 2.28}, "neighbours": {"Pu": "6 F (4 at 2.28 and 2 at 2.35 Å) [PuF₆ octahedron, angles 86 to 94°]", "Ti": "6 F (2 at 1.94 and 4 at 2.00 Å) [TiF₆ octahedron]", "F1": "1 Ti at 1.94 Å and 1 Pu at 2.35 Å", "F2": "1 Ti at 2.00 Å and 1 Pu at 2.28 Å", "F3": "1 Ti at 2.00 Å and 1 Pu at 2.28 Å"}, "lowest_mixture_of_other_formulas": [{"formula": "PuF3", "space_group": "P6_3cm", "share_of_atoms": 0.5, "formation_energy_eV_per_atom": -4.229, "structure_is_by_analogy": true}, {"formula": "TiF3", "space_group": "C2/c", "share_of_atoms": 0.5, "formation_energy_eV_per_atom": -3.682, "structure_is_from": "the Materials Project"}], "energy_above_that_mixture_meV_per_atom": 94}, "notes_on_the_results": {"notes": ["The crystal's relaxation moved far from the starting structure.", "The crystal's relaxation began in space group Fm-3m with 8 atoms in the primitive cell, and didn't keep that symmetry.", "Through its 6 F, Pu shares corners with 6 Ti. Through its 6 F, Ti shares corners with 6 Pu.", "The magnetic order is undecided, since the lowest states are too close to rank with confidence.", "Occupations of the f and d shells' natural orbitals, out of 1 for each spin, with U = 1 eV on Pu and 1.4 eV on Ti: Pu, majority 1.00, 0.99 × 4, 0.06, 0.05 and minority 0.04 × 2, 0.03, 0.02, 0.01 × 2, 0.00; Ti, majority 0.98, 0.20, 0.16, 0.10, 0.09 and minority 0.18, 0.16, 0.08 × 2, 0.06. These 5f orbitals are found without spin–orbit coupling, which would mix them, so the real states are combinations of them.", "The electrons with a U may settle in several states, and this is the lowest that a search found in this cell. The orbitals with a U have less symmetry than the starting structure, and the atoms were free to follow. An order of f orbitals can distort a crystal far more here than it really does.", "The band gap is direct, at the zone-boundary point k = (0, 0, 0.5). Both edges of the gap belong to the majority spin. Here k is in the reciprocal axes of the conventional cell."]}, "run_times": {"relaxation_and_ground_state": ["The learned potential PET-OMat, first guess at the structure, which DFT may not use (8 atoms): 8 s on 4 vCPUs (AMD EPYC).", "r²SCAN+U single point, 23 runs (spin-polarised): from 15 s (8 atoms, 4×4×4 k-mesh) to 72 s (16 atoms, 64 k-points, light settings) on 4 vCPUs (Intel Xeon), summing to 14 min.", "r²SCAN+U single point, 4 runs (spin-polarised): from 76 s (32 atoms, 16 k-points, light settings) to 28 min (32 atoms, 54 k-points) on 16 vCPUs (Intel Xeon), summing to 35 min.", "r²SCAN+U search for the lowest filling of the orbitals, 3 runs (8 atoms, spin-polarised, light settings): from 26 s (3×3×3 k-mesh) to 3.5 min (16 k-points) on 4 vCPUs (Intel Xeon), summing to 5.9 min.", "r²SCAN+U relaxation, 2 runs (8 atoms, 4×4×4 k-mesh, spin-polarised): 75 s (4 steps) and 2.2 min (7 steps) on 4 vCPUs (Intel Xeon).", "r²SCAN+U relaxation, 5 runs (spin-polarised): from 61 s (8 atoms, 4×4×4 k-mesh, 2 steps) to 4.8 min (8 atoms, 6×6×6 k-mesh, 12 steps) on 16 vCPUs, summing to 9.4 min.", "r²SCAN+U relaxation, 2 runs (spin-polarised): 6.3 min (16 atoms, 108 k-points, 4 steps) and 19 min (32 atoms, 54 k-points, 3 steps) on 32 vCPUs (Intel Xeon).", "r²SCAN+U relaxation, unconverged (8 atoms, 4×4×4 k-mesh, spin-polarised, 30 steps): 25 min on 4 vCPUs (Intel Xeon).", "r²SCAN+U relaxation, unconverged (8 atoms, 6×6×6 k-mesh, spin-polarised, 30 steps): 12 min on 16 vCPUs (Intel Xeon).", "r²SCAN+U relaxation, with its SCF unconverged (32 atoms, 54 k-points, spin-polarised): 13 min on 16 vCPUs (Intel Xeon).", "r²SCAN+U single point with band energies, 3 runs (8 atoms, 6×6×6 k-mesh, spin-polarised): from 23 s (bands at 30 k-points) to 32 s (bands at 24 k-points) on 16 vCPUs (Intel Xeon), summing to 87 s.", "r²SCAN+U single point with band energies (8 atoms, 48 k-points, bands at 18 k-points, spin-polarised): 21 s on 4 vCPUs (Intel Xeon).", "r²SCAN+U+SOC single point with band energies (8 atoms, 48 k-points, bands at 18 k-points): 91 s on 16 vCPUs (Intel Xeon).", "Together these used 36 vCPU-hours."]}}